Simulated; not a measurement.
{"formula": "Cs2WOCl5", "space_group": "I4mm", "property": "magnetic ground state among collinear orders", "method": {"name": "r²SCAN+U+rVV10 (U = 3 eV on W)", "program": "dft", "known_error": "On oxides and halides with a U in our tests, it told rightly whether a magnet has a net moment or is an antiferromagnet in 158 of 184, missed measured ordered moments by 0.3 μB on average, and gave an order to 10 of 11 that really have none. Its competing phases and elements may have used any of our builds. Put on one zero, their energies agreed within 0.13 meV per atom in nine of ten, but about one magnetic run in fifty ended in another state."}, "notes": ["The moments are spins alone, and a site's is that within a sphere whose radius is about 0.4 of its atom's shortest bond. That holds only a third to three quarters of a 4d or 5d ion's spin.", "The values with spin–orbit coupling rest on a further run, with no atom moved and the spins started along c. All the others leave it out.", "The magnetic orders were compared without spin–orbit coupling, which is strong on W, and can change which is lowest.", "A U can give moments to a compound with one d electron that really has none, as it does the metal SrVO₃, and VO₂, whose ions really pair."], "caution": "Some of these results are doubtful; see the notes after them.", "values": {"magnetic_order": "antiferromagnetic", "kind_of_order_is_decided_in_this_method": true, "net_moment_μB_per_formula_unit": 0.0, "site_moments_μB": {"W": [0.33, -0.33], "O": [0.07, -0.07]}, "with_spin_orbit": {"sizes_of_spin_moments_μB": {"W": 0.32}}, "without_it_on_the_same_k_points": {"sizes_of_spin_moments_μB": {"W": 0.33}}, "list_of_orders": [{"order": "the ground state's order (spins opposed in all of the W–W pairs at 7.11 Å and half at 7.17 Å)", "energy_meV_per_magnetic_atom": -2.8}, {"order": "spins opposed in half of the W–W pairs at 7.11 Å and half at 7.17 Å", "energy_meV_per_magnetic_atom": -1.4}, {"order": "spins opposed in none of the W–W pairs at 7.11 Å and all at 7.17 Å", "energy_meV_per_magnetic_atom": 0.0}, {"order": "parallel spins", "energy_meV_per_magnetic_atom": 0}]}, "structure": {"cell": {"a": 7.105, "c": 10.232}, "sites": [["Cs", "4b", 0, 0.5, 0], ["W", "2a", 0, 0, 0.2296], ["O", "2a", 0, 0, 0.0629], ["Cl", "2a", 0, 0, 0.4793], ["Cl", "8c", 0.2387, 0.2387, 0.2506]], "relaxed_in": "r²SCAN+U+rVV10 (U = 3 eV on W)", "starting_structure": "a calculated one from the Alexandria database"}, "ground_state": {"method": "r²SCAN+U+rVV10", "program": "dft", "energy_above_hull_meV_per_atom": 0}, "notes_on_the_results": {"notes": ["By their coarse meshes of k-points, the list's energies can be several meV off.", "Spins are opposed in all of the W–W pairs at 7.11 Å and in half at 7.17 Å. The spins form alternating (110) layers, 5.0 Å apart. With its spins parallel, the net moment is 1.00 μB per formula unit, which counts the spin outside the spheres too.", "This is the lowest state found from five collinear starts. The list's distances and energies, per W, are from rougher runs with fewer k-points, on the structure relaxed from parallel spins. With the full k-points, and relaxed only where that promised a gain, this state lies 2.8 meV per W below parallel spins. Relaxing this order promised next to no gain, so its structure is the one to which the parallel start relaxed. The list leaves out the state without moments, which lies at +788.", "The electrons with a U may settle in several states, and this is the lowest that a search found in this cell.", "The gap in r²SCAN+U+rVV10 may be too narrow, but a U on Mo or W can also open a gap in a crystal that is really a metal."]}}